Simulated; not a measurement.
{"formula": "ZrCo5P2", "space_group": "Immm", "property": "magnetocrystalline anisotropy and orbital moments", "method": {"name": "r²SCAN with spin–orbit coupling, in the projected form, by second variation, summed by tetrahedra, without the spins' canting", "program": "dft", "known_error": "On 20 ferromagnetic metals in our tests, given their measured structures and orders, it had the measured easy direction for 16 and the anisotropy constant within a factor of two for 10, but another order can reverse its sign. r²SCAN has no unique form for spins that can tilt. On 60 random magnets with small cells, in the DFT code but with smearing, older PAW data and coarser k-meshes, the spin–orbit part in its multicollinear form, which we trust less, differed from the projected form's by a median of 21%, and had the other sign for 6."}, "notes": ["The anisotropy is for 0 K, and includes the dipolar energy. We haven't tested the orbital moments against measurements.", "The remaining notes are on the crystal's structure and ground state.", "r²SCAN puts the magnetic metals Cr, Fe and Co too low in energy beside many of their compounds, so one that has been made can seem unstable, most of all where that element is among its competing phases.", "r²SCAN can give a metal moments that are too large, or that the real one lacks, and can choose the wrong order."], "values": {"anisotropy_constant_MJ_per_m3": 0.076, "anisotropy_energy_meV_per_magnetic_atom": 0.044, "easy_axis": "a", "hard_axis": "c", "direction_is_clear_of_the_k_point_error": true, "orbital_moments_μB": {"spins along a": {"Zr": -0.004, "Co1": 0.033, "Co2": 0.011}, "spins along b": {"Zr": 0.001, "Co1": 0.019, "Co2": 0.014}}}, "structure": {"cell": {"a": 3.488, "b": 6.292, "c": 8.56}, "sites": [["Zr", "2a", 0, 0, 0], ["Co", "2d", 0.5, 0, 0.5], ["Co", "8l", 0, 0.1933, 0.3533], ["P", "4j", 0.5, 0, 0.2508]], "relaxed_in": "r²SCAN", "starting_structure": "a calculated one from the Alexandria database"}, "ground_state": {"method": "r²SCAN", "program": "dft", "energy_above_hull_meV_per_atom": 146, "magnetic_order": "antiferromagnetic"}, "notes_on_the_results": {"notes": ["In the calculated order, spins are parallel out to 3.49 Å, and opposed in all of the Co1–Co1 pairs at 5.59 Å and in none at 6.29 Å. That leaves out the Co atoms with smaller moments. An element's sites are numbered as they come in the structure. The real crystal's pattern can be another.", "Spin–orbit coupling is added to the collinear state by second variation. In r²SCAN the spin moments within atomic spheres are Co1 ±0.75, Co2 ±0.34 μB. The magnetic atoms are taken to be those of Co1.", "The easiest direction is a. Spins along b cost 0.044 meV per magnetic atom more, and along c, the hardest, 0.048. The barrier between the first two is K = 0.076 MJ/m³, to within about 0.027 from the k-points and how they are summed.", "In meV per magnetic atom, the energy along b less that along a is made of +0.071 from spin–orbit coupling in second variation with smearing, −0.032 from removing the smearing and +0.006 from the dipolar fields between the atoms (without a sample's shape). Half the change in each element's spin–orbit energy is Zr −0.002, Co +0.073, P +0.000. That splits what two elements cause together equally between them, and would add up to the first part if second order were exact.", "Orbital moments are means over a site's atoms, projected on orthogonalised (Löwdin) atomic orbitals, in second variation, and positive where parallel to the atom's spin.", "The dipolar part is summed over the spin density of the run without spin–orbit coupling. It leaves out each atom's field on itself, taking an atom to be all the points that lie nearest to it. With touching spheres as the atoms, it would be +0.0060 meV per magnetic atom, in place of +0.0058.", "In its projected form, r²SCAN sees the spin density only along the direction that is being tested, so a tilt of the spins away from that direction has no exchange field. Symmetry lets the spins cant when they lie along some of these directions. The projected form leaves out the energy of that canting, which can exceed the whole anisotropy, and reverse its sign.", "The finest k-mesh has 1,728 points. The directions' energies are summed on it by tetrahedra, which have no smearing but converge more slowly with the k-mesh. The density, the spin and orbital moments and the elements' shares have a Gaussian smearing of 0.1 eV. The PAW data and the cutoff, of 561 eV, are the defaults of the DFT code."]}, "run_times": {"this_property": ["r²SCAN single point (16 atoms, 216 k-points, spin-polarised): 16 s on 8 vCPUs (Intel Xeon).", "NumPy and SciPy, dipolar sum over the spin density: 3 s on 8 vCPUs (Intel Xeon).", "r²SCAN single point with force-theorem magnetic anisotropy, continued from the converged state (16 atoms, 216 k-points, 1,728-point k-mesh for the non-self-consistent bands, spin-polarised): 5.0 min on 8 vCPUs (Intel Xeon).", "Together these used 42 vCPU-minutes."]}}